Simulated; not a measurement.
{"formula": "Cu2Si", "space_group": "Immm", "property": "orbital make-up of the electronic states", "method": {"name": "r²SCAN, with Löwdin's projections of the states", "program": "our DFT code", "known_error": "In our tests on 61 crystals, our DFT code and VASP agreed within 0.05 eV on a centre and 1 point on a share nine times in ten, but another choice of orbitals often changes a share by 10 to 60% of itself, and typically moves a centre by 0.1 eV, or by 0.3 for an early metal's d and 0.7 for a metal's p."}, "notes": ["Our DFT code projects the states on free atoms' orbitals, made orthogonal by Löwdin's method, and our own script averages over energy, so counts and shares are approximate.", "A shell's centre is the mean energy of the middle 80% of its filled states, over all its element's atoms, and its marks are the means around their 10% and 90% points. Its count includes its share of the bonds, so a formally empty shell has one too.", "Energies are from the Fermi level, and states are counted down to −12 eV, or −17 for Si 3p. A shell may have gaps between its marks, so its centre is a mean and needn't be a level. Weight in a distant band can pull a mark far out, and the centre too.", "Densities of states are of both spins, and are converged to about 5%, except beside narrow peaks and in dips. Those at the Fermi level are averaged over about 0.1 eV, so beside a steep edge they take in its tail."], "caution": "Some of these results are doubtful; see the notes after them.", "values": {"filled_shells": {"Cu 3d": {"electrons_per_atom": 9.7, "centre_eV": -3.93, "lower_mark_eV": -5.4, "upper_mark_eV": -2.7}, "Si 3p": {"electrons_per_atom": 3.2, "centre_eV": -4.82, "lower_mark_eV": -8.8, "upper_mark_eV": -1.0}}, "states_at_the_fermi_level_per_eV_per_atom": 0.26, "mean_states_per_eV_per_atom_in_ranges_from_the_fermi_level": {"−1.5 to 0 eV": 0.31, "−0.3 to 0 eV": 0.27, "0 to 0.3 eV": 0.24, "0 to 1.5 eV": 0.27}, "shares_at_the_fermi_level_percent": {"Si 3p": 37, "Cu 3d": 23, "the rest": 40}, "states_at_the_fermi_level_per_eV_per_atom_of_its_element": {"Cu 3d": 0.089, "Si 3p": 0.28}}, "structure": {"cell": {"a": 2.734, "b": 3.537, "c": 7.402}, "sites": [["Cu", "4i", 0, 0, 0.3329], ["Si", "2a", 0, 0, 0]], "relaxed_in": "r²SCAN", "starting_structure": "a calculated one from the Alexandria database"}, "ground_state": {"method": "r²SCAN", "program": "our DFT code", "energy_above_hull_meV_per_atom": 101, "magnetic_order": "none"}, "notes_on_the_results": {"notes": ["Within 1.5 eV of the Fermi level the density of states, per eV and atom and averaged over about 0.1 eV, is highest (0.37) at the lower end of that range. Within 1.5 eV of the Fermi level it is lowest (0.22) at +0.40 eV.", "The rest of the states lies in shells that aren't named, such as most elements' outer s, or in no orbital, as between the atoms. At the Fermi level it is so large that the named shells are a poor description. Most metals' empty p shells aren't projected on, so their neighbours' counts and shares take in part of that weight."]}, "run_times": {"this_property": ["Our DFT code, r²SCAN single point with density of states (3 atoms, 14×14×14 k-mesh, 25×25×25 k-mesh for the density of states): 11 s on 16 vCPUs (AMD EPYC)."]}}